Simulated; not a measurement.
{"formula": "Cs2Ho2PaS6", "space_group": "C2/m", "property": "relaxed structure and formation energy", "method": {"name": "r²SCAN+rVV10", "program": "our DFT code", "known_error": "On compounds of Pa to Cm in our tests, with or without rVV10, it missed over 50 measured formation enthalpies by 0.07 to 0.08 eV per atom and 147 volumes by 2.2% on average. Its competing phases and elements may have used any of our builds. Put on one zero, their energies agreed within 0.13 meV per atom in nine of ten, but about one magnetic run in fifty ended in another state."}, "notes": ["A learned potential took the relaxation's first steps, and DFT finished it. No distortion of lower symmetry was looked for, except any that an order of spins or orbitals brings, so the crystal may be unstable against one.", "The values with spin–orbit coupling rest on a further run, with no atom moved and the spins started along c. All the others leave it out. With Pa to Cm we haven't tested the coupling's effect on the formation energy against measurement, and it can differ much between functionals and between programs.", "The hull is built from a list of measured and predicted phases of these elements, in the same method. Most of those were relaxed by a learned potential and then loosely by DFT, which in a few left the potential's cell as it was.", "A label such as S1 counts that element's sites, in the structure's order.", "Our list of phases has no other structure of this formula, so none was compared.", "Few compounds of Pa have been made, so a missing competing phase is likelier than usual.", "Ho is calculated as trivalent, with its 4f electrons held in the core, so their moment and levels are left out. Its PAW file is pslibrary's, regenerated with an added f projector that was set by agreement with VASP.", "Holding 4f in the core leaves false steps in formation energy from one lanthanide to the next. The energy above the hull mostly cancels these steps. A frozen 4f shell overstates the lanthanides' contraction. In our r²SCAN tests against measured cells, insulators' volumes were typically 2% too large with Pr or Nd and 1 to 2% too small with Dy to Tm, against 0.5% too large with Y, La or Lu.", "A partly filled 5f shell has several states in r²SCAN, and a calculation can end in one that is up to 0.1 eV per atom above the lowest, with another gap and another ranking of the magnetic orders.", "The moments on protactinium are the spins alone, without the orbital moment, which opposes the spin and is usually as large or larger. The real moments on protactinium, and their order, may be quite different, or they may vanish.", "Protactinium has no stable isotope, so this crystal is radioactive.", "In our tests on compounds of Th, Pa and U, spin–orbit coupling's change in the formation energy was up to 0.08 eV per atom more positive in VASP than in our DFT code.", "Its values with spin–orbit coupling are our DFT code's without it, plus the changes that VASP finds in r²SCAN, since our DFT code can't add it with our PAW files that hold 4f electrons in the core.", "r²SCAN+rVV10 can choose the wrong magnetic order, or give one to a crystal that really has none."], "caution": "Some of these results are doubtful; see the notes after them.", "values": {"formation_energy_eV_per_atom": -2.115, "energy_above_hull_meV_per_atom": 0, "band_gap_eV": 0.64, "gap_is_direct": false, "least_direct_gap_eV": 0.67, "density_g_per_cm3": 4.96, "volume_Å3_per_atom": 31.04, "magnetic_order_without_4f_moments": "ferromagnetic", "kind_of_order_is_decided_in_this_method": false, "net_moment_without_4f_moments_μB_per_formula_unit": 1.0, "formation_energy_with_spin_orbit_eV_per_atom": -2.101, "band_gap_with_spin_orbit_eV": 0.55, "dimensions_of_bonding": 3, "is_polar": false, "nearest_neighbours_Å": {"Ho–S": 2.74, "Pa–S": 2.74, "Cs–S": 3.49}, "neighbours": {"Cs": "6 S (2 at 3.49, 2 at 3.50 and 2 at 3.51 Å)", "Ho": "6 S at 2.74 Å [HoS₆ octahedron, angles 86 to 94°]", "Pa": "6 S at 2.74 Å [PaS₆ octahedron, angles 86 to 94°]", "S1": "2 Ho at 2.74 Å, 1 Pa at 2.74 Å and 2 Cs at 3.50 Å", "S2": "2 Ho at 2.74 Å, 1 Pa at 2.74 Å and 2 Cs at 3.49 and 3.51 Å"}, "shortest_distances_of_other_pairs_Å": {"Cs–Cs": 4.0}, "lowest_mixture_of_other_formulas": [{"formula": "CsHoS2", "space_group": "P6_3/mmc", "share_of_atoms": 0.727, "formation_energy_eV_per_atom": -2.181, "structure_is_from": "the Materials Project"}, {"formula": "PaS2", "space_group": "P-62m", "share_of_atoms": 0.273, "formation_energy_eV_per_atom": -1.935, "structure_is_by_analogy": true}], "energy_above_that_mixture_meV_per_atom": -2}, "structure": {"cell": {"a": 6.941, "b": 12.04, "c": 8.5, "beta": 106}, "sites": [["Cs", "4g", 0, 0.1677, 0], ["Ho", "4h", 0, 0.3336, 0.5], ["Pa", "2c", 0, 0, 0.5], ["S", "4i", 0.2731, 0, 0.3209], ["S", "8j", 0.2266, 0.1671, 0.6788]], "relaxed_in": "r²SCAN+rVV10", "before_relaxation": {"source": "a calculated one from the Alexandria database", "space_group": "C2/m", "cell": {"a": 6.998, "b": 12.118, "c": 8.599, "beta": 106.06}, "sites": [["Cs", "4g", 0, 0.1681, 0], ["Ho", "4h", 0, 0.3336, 0.5], ["Pa", "2c", 0, 0, 0.5], ["S", "4i", 0.2701, 0, 0.3233], ["S", "8j", 0.225, 0.1659, 0.6768]]}}, "notes_on_the_results": {"notes": ["Through its 6 S, Ho shares edges with 3 Ho and 3 Pa. Through its 6 S, Pa shares edges with 6 Ho. That count leaves out Cs.", "The formation energy is relative to bcc Cs, hcp Ho (taken without spin, though weak 5d moments would lower that metal by about 20 meV per atom in r²SCAN with 4f frozen), tetragonal Pa and orthorhombic S₈.", "The magnetic order is undecided, since the lowest states are too close to rank with confidence.", "The band gap is indirect, from Γ to the zone-boundary point k = (0.5, 0.5, −0.5). Both edges of the gap belong to the majority spin. The least direct gap within one spin lies at the zone-boundary point k = (0, 1, 0). r²SCAN puts the filled 5f levels of protactinium too high and the empty ones too low, so the real gap may be much wider than r²SCAN's. Here k is in the reciprocal axes of the conventional cell.", "In VASP's r²SCAN, the gap with spin–orbit coupling is 0.65 eV, against 0.73 eV without it."]}, "run_times": {"relaxation_and_ground_state": ["The learned potential PET-OMat, first guess at the structure, which DFT may not use (11 atoms): 12 s on 4 vCPUs (Intel Xeon).", "Our DFT code, r²SCAN+rVV10 single point, 6 runs (11 atoms): from 12 s (40 k-points, light settings) to 32 s (30 k-points, spin-polarised) on 4 vCPUs (Intel Xeon), summing to 2.1 min.", "Our DFT code, r²SCAN+rVV10 single point, 12 runs (spin-polarised): from 8 s (11 atoms, 48 k-points, light settings) to 67 s (44 atoms, 36 k-points) on 16 vCPUs (Intel Xeon), summing to 5.3 min.", "Our DFT code, r²SCAN+rVV10 relaxation (11 atoms, 63 k-points, spin-polarised, 5 steps): 25 s on 16 vCPUs (Intel Xeon).", "Our DFT code, r²SCAN+rVV10 single point with band energies, 2 runs (11 atoms, 144 k-points, spin-polarised): 9 s (bands at 18 k-points) and 43 s (bands at 114 k-points) on 16 vCPUs."]}}